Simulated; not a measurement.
{"formula": "Eu3Al2P4", "space_group": "C2/c", "property": "band gap", "method": {"name": "HSE06, without phonons or spin–orbit coupling", "program": "our DFT code", "known_error": "In our tests on three rock-salt chalcogenides of divalent europium, HSE06's gap was 1 to 1.5 eV narrower than the measured one, and we have no test on its other compounds."}, "notes": ["With divalent europium this gap depends on the code: VASP's is usually about 0.3 eV narrower than our DFT code's.", "HSE06 with spin–orbit coupling isn't set up here for magnets.", "The remaining notes are on the crystal's structure and ground state.", "r²SCAN can make the volume of a compound of divalent Eu 5% too small.", "r²SCAN can choose the wrong magnetic order in a metal."], "caution": "The crystal's structure or ground state is in some doubt; see the notes after the results.", "values": {"band_gap_eV": 0.88, "gap_type": "direct", "valence_top_at": "Γ", "conduction_bottom_at": "Γ", "least_direct_gap_eV": 0.88, "band_gap_with_spin_orbit_eV": null}, "structure": {"cell": {"a": 12.925, "b": 10.024, "c": 6.542, "beta": 90.12}, "sites": [["Eu", "4e", 0, 0.098, 0.25], ["Eu", "8f", 0.1204, 0.3708, 0.5351], ["Al", "8f", 0.2047, 0.1242, 0.9149], ["P", "8f", 0.1156, 0.3249, 0.025], ["P", "8f", 0.1584, 0.0827, 0.5698]], "relaxed_in": "r²SCAN", "starting_structure": "a calculated one from the Materials Project"}, "ground_state": {"method": "r²SCAN", "program": "our DFT code", "energy_above_hull_meV_per_atom": 0, "band_gap_eV": 0.0, "magnetic_order": "ferromagnetic"}, "notes_on_the_results": {"notes": ["Both edges belong to the majority spin.", "The structure was relaxed as a metal's, since r²SCAN leaves it no gap.", "The remaining notes are on the crystal's structure and ground state.", "r²SCAN puts europium's filled 4f states too high, which often closes a gap, and then makes its magnetic order unreliable. In that functional the crystal's electrons nearly fill whole bands, so the real one may well be a semiconductor."]}, "run_times": {"this_property": ["Our DFT code, HSE06 single point with band energies, 2 runs (18 atoms, 36 k-points, spin-polarised): 70 s (bands at 5 k-points) and 90 s (bands at 9 k-points) on 32 vCPUs (AMD EPYC).", "Our DFT code, PBEsol+U single point, 2 runs (18 atoms, 9 k-points, spin-polarised): 10 to 13 s each on 4 vCPUs (AMD EPYC).", "Our DFT code, PBEsol+U search for the lowest filling of the orbitals (18 atoms, 9 k-points, spin-polarised, light settings): 53 s on 4 vCPUs (AMD EPYC).", "Our DFT code, HSE06 single point with band energies (18 atoms, 36 k-points, bands at 9 k-points, spin-polarised): 9.2 min on 32 vCPUs (AMD EPYC).", "Together these used 6.4 vCPU-hours."]}}